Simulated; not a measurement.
{"step": "SiBr2CH3* → CH3* + SiBr2*", "face": "HfSi(210)", "about": "Part of a network of reactions for the thermal atomic layer deposition of HfSi on itself. The slab was cut from the crystal at rev-vdW-DF2's lattice (a = 6.878, b = 3.778, c = 5.234 Å), and is 6.0 Å thick, with its lowest 42% of atoms held and Si outermost. In rev-vdW-DF2 it had the lowest surface energy of 39 endings of 9 low-index faces that aren't polar, each in its smallest cell, at chemical potentials midway between those of the film's equilibria with its two neighbouring solids. In rev-vdW-DF2's tests of this slab with Cl, CO and an adatom, a finer k-mesh than the energies' moved an energy of adsorption by up to 0.004 eV (0.2%), a wider cell (where the site was the same) by 0.009 eV (0.5%), and more held layers by 0.07 eV (4.1%), where the percentages are of those energies' mean size.", "method": "Plane-wave PAW DFT in our DFT code. rev-vdW-DF2 made the structures and vibrations, from starts that learned potentials proposed, and r²SCAN+rVV10, optB88-vdW and RPBE are single points on those structures. optB88-vdW is close kin to rev-vdW-DF2, so their agreement shows little, and RPBE has no dispersion, so it binds large fragments too weakly. A star marks what is adsorbed. Each fragment is alone in its cell on a clean face, where a film that grows is crowded and rough. Energies are electronic, with no zero-point energy unless they say so. The slab is Hf24Si24, with its lowest 20 atoms held, in a cell of 1.07 nm² by 22.5 Å, with a dipole correction. Its k-mesh is 2×2 shifted for structures and 3×3 for energies, which are extrapolated from a Gaussian smearing of 0.2 eV. Each energy had a search for lower electronic states. rev-vdW-DF2's also tested for a magnet, and the other methods have spin only where it found one. Wavenumbers are with the slab held still, so by the reduced mass the stretch of a bond to one of its atoms is too low, by up to about half where that atom is much the lighter. Reactants and products are each at their lowest found, and apart, from runs that aren't among those timed here. Atoms count as bonded within 1.22 times the sum of their covalent radii plus 0.1 Å, and hollows of different stacking aren't told apart.", "search": "The learned potential PET-MAD began 18 scans and 40 guesses with the bonds half made, and refined the lowest, which it also tried at 24 other places. Another learned potential climbed from 32 copies of the lowest tops. DFT tried 3 of the lowest paths, and a lower one may exist. Moves between sites and conformers are taken to be faster than the step. One calculator jumped between all these structures, which is the likely cause of any warning on its trajectory's energy.", "known_errors": ["Against 15 barriers of small molecules on Ru, Rh, Ir and NiAl, derived from measurements (three are those of functionals that match molecular beams, one of them RPBE), the mean absolute error was 0.41 eV (46% of the mean size) in rev-vdW-DF2, 0.50 (55%) in r²SCAN+rVV10, 0.35 (39%) in optB88-vdW and 0.16 (18%) in RPBE. On average rev-vdW-DF2 put the 7 from the gas 0.56 eV (77%) too low, the 5 splittings on the surface 0.29 eV (31%) too low and the 3 recombinations 0.28 eV (22%) too high. In rev-vdW-DF2, 29 differences between them of over 0.2 eV (0.87 on average) were 58% off, and 86% had the right sign. So rev-vdW-DF2 missed our pass mark (0.2 eV and 25%, with differences under 50% off and 85% right in sign). RPBE met it. Trends between faces are barely tested. No measured case had a halogen, a precursor or a large ligand, or was on Mo or a silicide.", "A random 162 steps were searched again on PET-MAD alone, about three times as hard and from another seed. In rev-vdW-DF2 its top was over 0.1 eV lower (about 14% of a typical barrier) in 24, and that much higher in 11. Only 10 of the lower ones were converged saddles that lead to the products, and those were at most 0.5 eV lower.", "As a test of the program alone, VASP made r²SCAN+rVV10 single points on the same structures for 1099 steps of smaller fragments without spin. Its barriers differed from our DFT code's by a mean 0.004 eV (0.6% of their mean size), and by at most 0.03."], "outcome": "The top is a saddle that was converged on DFT's forces, with a negative curvature along its mode. DFT relaxations from its two sides gave the structures before and after it. Those could stop at 0.05 eV/Å, so either may be a shelf and no true minimum.", "top_above_the_reactants_eV": {"rev-vdW-DF2": 1.4, "r²SCAN+rVV10": 1.52, "optB88-vdW": 1.39, "RPBE": 1.36, "range": "0.16 eV, 11% of their mean size (0.13 eV without RPBE)"}, "reaction_energy_eV": {"rev-vdW-DF2": 0.76, "r²SCAN+rVV10": 0.88, "optB88-vdW": 0.86, "RPBE": 1.05, "range": "0.29 eV, 33% of their mean size (0.12 eV without RPBE)", "signs": "agree"}, "rates": {"about": "By transition-state theory, at kT/h over the highest in free energy of the top and the two sides, with no tunnelling, diffusion or count of equivalent paths. Where two fragments meet, a constant is per site, and is to be multiplied by both coverages. The adsorbate's atoms vibrate harmonically on a rigid slab, with imaginary modes and those under 50 cm⁻¹ raised to that, which understates the entropy of what is loosely bound.", "°C": [200, 300, 400], "forward": {"rev-vdW-DF2_zero_point_change_to_the_top_eV": -0.07, "rev-vdW-DF2_prefactor_over_the_top_at_300_°C_per_s": "4.3e+12", "log10_rate_constant_per_s": {"rev-vdW-DF2": [-1.6, 1.0, 2.7], "r²SCAN+rVV10": [-2.8, -0.1, 1.9], "optB88-vdW": [-1.5, 1.0, 2.8], "RPBE": [-1.2, 1.3, 3.0], "range": [1.6, 1.4, 1.1], "range_without_RPBE": [1.3, 1.1, 0.9]}}, "backward": {"rev-vdW-DF2_zero_point_change_to_the_top_eV": -0.03, "rev-vdW-DF2_prefactor_over_the_top_at_300_°C_per_s": "1.1e+13", "log10_rate_constant_per_s": {"rev-vdW-DF2": [6.5, 7.7, 8.5], "r²SCAN+rVV10": [6.5, 7.7, 8.6], "optB88-vdW": [7.6, 8.6, 9.3], "RPBE": [9.9, 10.5, 10.9], "range": [3.4, 2.8, 2.4], "range_without_RPBE": [1.1, 0.9, 0.8]}}}, "in_rev-vdW-DF2": {"apart": {"SiBr2CH3*": "Si to 1 Hf; Br to 1 Hf (×2)", "SiBr2*": "Br to 1 Hf (×2); Si to 2 Hf", "CH3*": "C to 2 Hf and 1 Si; H to 1 Hf (×2)"}, "along_the_path": {"before": {"eV_against_the_top_on_the_structures_mesh": -0.87, "parting_C1–Si5_Å": 1.9, "bonded": "Si to 1 Hf; Br to 1 Hf"}, "top": {"eV_against_the_top_on_the_structures_mesh": 0.0, "parting_C1–Si5_Å": 3.07, "bonded": "C to 1 Hf; Si to 1 Hf; Br to 1 Hf"}, "after": {"eV_against_the_top_on_the_structures_mesh": -0.3, "parting_C1–Si5_Å": 4.36, "bonded": "C to 1 Hf; Si to 2 Hf and 1 Si; Br to 1 Hf"}}, "at_the_top": {"bonds_to_the_slab_Å": {"C1–Hf(s)": [2.26], "Si5–Hf(s)": [2.54], "Br6–Hf(s)": [2.82]}, "own_bonds_Å": {"C1–H2": 1.1, "C1–H3": 1.12, "C1–H4": 1.1, "Si5–Br6": 2.42, "Si5–Br7": 2.26}, "bader_charge_e": -0.91, "bader_charges_e": {"C1": -0.51, "H2": 0.01, "H3": -0.03, "H4": 0.01, "Si5": 0.83, "Br6": -0.6, "Br7": -0.62}, "work_function_eV": {"clean": 4.4, "with_it": 4.72}, "d_band_centre_of_the_bonded_atoms_when_clean_eV": 1.4, "largest_move_of_a_slab_atom_Å": 0.31, "wavenumbers_cm-1": "85i 34 38 62 82 118 124 133 159 216 274 337 421 451 521 1111 1329 1383 2747 2977 3031", "structure_Å": "C1 0.00 0.00 2.13; H2 0.68 0.64 2.71; H3 -0.98 0.55 2.05; H4 -0.23 -0.91 2.70; Si5 2.58 -1.57 1.61; Br6 1.77 -3.73 2.36; Br7 3.31 -0.76 3.59; Hf(s) 0.02 0.15 -0.13; Hf(s) 3.01 -1.22 -0.88; Hf(s) 2.35 -4.46 -0.29"}}, "run_times": ["a search for a fragment's poses with the learned potential PET-MAD (55 atoms): 317 s on 16 vCPUs (AMD EPYC).", "a search for a step's saddles with the learned potential PET-MAD (55 atoms): 1,326 s on 16 vCPUs (AMD EPYC).", "rev-vdW-DF2 search for a saddle and its ends in our DFT code, with the learned potential PET-MAD choosing the steps, 2 runs (55 atoms): 1,579 to 1,827 s each on 16 vCPUs (Intel Xeon).", "rev-vdW-DF2 relaxation of a slab in our DFT code (48 atoms): 69 s on 16 vCPUs (Intel Xeon).", "rev-vdW-DF2 single point on a slab in our DFT code, with a search for lower electronic states, 3 runs (48 to 55 atoms): 25 to 248 s each on 16 vCPUs (AMD EPYC, Intel Xeon).", "r²SCAN+rVV10 single point on a slab in our DFT code, with a search for lower electronic states, 2 runs (48 to 55 atoms): 90 to 226 s each on 16 vCPUs (AMD EPYC, Intel Xeon).", "optB88-vdW single point on a slab in our DFT code, with a search for lower electronic states, 2 runs (48 to 55 atoms): 46 to 50 s each on 16 vCPUs (AMD EPYC).", "RPBE single point on a slab in our DFT code, with a search for lower electronic states, 2 runs (48 to 55 atoms): 24 to 30 s each on 16 vCPUs (AMD EPYC).", "searches for saddles and their ends with a learned potential, and not DFT (55 atoms): 33 s on one shared H100.", "rev-vdW-DF2 force constants of an adsorbate by finite differences in our DFT code, 2 runs (55 atoms): 336 to 662 s each on 16 vCPUs (Intel Xeon)."]}